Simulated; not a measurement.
{"formula": "Al4SbAs3", "space_group": "P-43m", "property": "point defect", "of": {"defect": "interstitial H"}, "method": {"name": "r²SCAN+rVV10 supercell at one k-point, searched from several starting structures in PBEsol, corrected for its size, and set against HSE06's band edges", "program": "VASP 6.6.1, with our DFT code for the band edges and the permittivity, and pydefect 0.10.1 for the correction", "known_error": "Hydrogen's levels were 0.07 eV from measured ones on average in eight semiconductors; formation energies were 0.5 eV off for Schottky and Frenkel pairs, nearly all in halides, and a like calculation of neutral oxygen vacancies was 0.8 eV off."}, "notes": ["Charges from +1 to −1 were calculated, in a supercell of 48 atoms whose images lie 10.0 Å apart. There, at one mean-value k-point, away from Γ, VASP relaxed eleven defect structures with PBEsol, and then, with r²SCAN+rVV10, the best at each charge that the defect held. A relaxation stops, often at its first step in the second functional, once it is predicted to gain under 4 meV more in the first or 8 meV in the second, and that gain is counted. One that runs out of steps may have up to 50 meV left. The size correction (after Kumagai and Oba) uses a static permittivity of 10.7.", "H₂ is taken as no richer than at 1000 K and 1 bar, and all else is at 0 K.", "Only its likeliest places were calculated, so a lower one may have been missed. Only the nearest neighbours are listed, so longer bonds may be left out.", "The remaining notes are on the crystal's structure and ground state.", "Without spin–orbit coupling, a narrow gap in r²SCAN+rVV10 of a compound of Sb, Te, Hg or Tl can be too wide as well as too narrow.", "With spin–orbit coupling a gap in r²SCAN+rVV10 is usually too narrow, so it needn't be nearer the real one than the gap without."], "values": {"host_band_gap_eV": 1.36, "stable_charges": [1, -1], "transition_levels": [{"charges": "+1/-1", "above_valence_band_eV": 0.63, "below_conduction_band_eV": 0.72}], "formation_energy_with_fermi_level_at_valence_band_top_eV": {"+1": 1.18, "-1": 2.45}, "formation_energy_with_fermi_level_in_mid_gap_eV": 1.77, "growth_for_these_energies": {"favours_the_defect": "most", "chemical_potentials_from_elements_at_0_K_eV": {"H": -0.71}, "in_equilibrium_with": ["H₂ gas at 1000 K and 1 bar"]}}, "structure": {"cell": {"a": 5.79}, "sites": [["Al", "4e", 0.2591, 0.2591, 0.2591], ["Sb", "1a", 0, 0, 0], ["As", "3c", 0, 0.5, 0.5]], "relaxed_in": "r²SCAN+rVV10", "starting_structure": "an ordered model of a disordered alloy, made by putting other elements into a structure from the Materials Project or the Crystallography Open Database and relaxing it with the learned potential PET-OMat"}, "ground_state": {"method": "r²SCAN+rVV10", "program": "our DFT code", "energy_above_hull_meV_per_atom": 30, "magnetic_order": "none"}, "repeats": [{"of": "the study of a defect", "report": ["With r²SCAN+rVV10, our DFT code recomputed the charge states that are stable or nearly so, on VASP's structures, with its own PAW files and elemental energies. The conditions of growth, the permittivity and HSE06's shift of the band edges weren't recomputed. Our DFT code's orbitals weren't examined, so VASP's runs decide which states count, and which of them move with a band edge. VASP's values are in brackets. Counting from the valence-band top, it has (+1/−1) at 0.66 eV (0.63 eV). The defect's formation energy in mid-gap is 1.81 eV (1.77 eV), and its cost as H⁺ at the valence-band top is 1.18 eV (1.18 eV)."], "run_times": {"this_calculation": ["Our DFT code, r²SCAN+rVV10 single point, 4 runs (1 k-point): from 18 s (49 atoms, charged cell) to 33 s (49 atoms, spin-polarised) on 4 vCPUs (AMD EPYC), summing to 88 s.", "pydefect, finite-size charge corrections, 2 runs: 2 s each on 4 vCPUs (Intel Xeon).", "Our DFT code, r²SCAN+rVV10 single point with band energies, 2 runs (8 atoms, 5×5×5 k-mesh): 7 s (bands at 4 k-points) and 10 s (bands at 26 k-points) on 4 vCPUs (AMD EPYC).", "Together these used 7.3 vCPU-minutes."]}}], "notes_on_the_results": {"notes": ["Aligned by the mean electrostatic potential, HSE06's valence-band top lies 0.23 eV below r²SCAN+rVV10's, and its conduction-band bottom 0.08 eV above r²SCAN+rVV10's, whose gap is 1.05 eV with the supercell's settings. These values leave out spin–orbit coupling, which narrows the ground state's gap by 0.14 eV. Unless it is said below, a deep level stays put while those edges move, so its depth changes by that edge's shift.", "The level (+1/−1) takes more than one electron at once (negative U), and there the charge 0 lies 0.56 eV higher by a hydrogen-like estimate.", "At a charge of +1, it has 1 As at 1.54 Å. At a charge of −1, it has 2 Al at 1.87 to 2.14 Å."]}, "run_times": {"this_property": ["Our DFT code, r²SCAN single point, 2 runs (8 atoms): 7 s (54 k-points) and 8 s (256 k-points) on 4 vCPUs (AMD EPYC).", "Our DFT code, r²SCAN single point with band energies, 3 runs (8 atoms): from 5 s (54 k-points, bands at 2 k-points) to 8 s (54 k-points, bands at 19 k-points) on 4 vCPUs (AMD EPYC), summing to 19 s.", "Our DFT code, HSE06 single point with band energies (8 atoms, 5×5×5 k-mesh, bands at 1 k-point): 29 s on 16 vCPUs (AMD EPYC).", "Our DFT code, r²SCAN DFPT Γ-point phonons, permittivity and Born charges with their ground state (8 atoms, 108 k-points, 500-point k-mesh for the density and further k-points of its own for the field's response): 20 s on 16 vCPUs (AMD EPYC).", "pydefect, finite-size charge corrections, 11 runs: 2 s each on 4 vCPUs (Intel Xeon), summing to 22 s.", "Its runs, timed or not, include those on the perfect crystal, and any on an element, but not those behind its hull of competing phases."]}}